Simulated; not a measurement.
{"formula": "SrAl4S7", "space_group": "Pmn2_1", "property": "spin–orbit splittings at the band edges", "method": {"name": "r²SCAN with spin–orbit coupling", "program": "dft", "known_error": "In our tests on 11 semiconductors with no atom heavier than tellurium, r²SCAN's split-off energies were typically 5% under the measured ones (in Carrier and Wei, arXiv:cond-mat/0403409), while its gaps are usually too narrow, and its spin splittings have had only one test against measurement (Sakano et al., arXiv:1205.3005)."}, "notes": ["The bands, and so the gap, were made self-consistent with spin–orbit coupling, with no atom moved.", "Coordinates of k are in the reciprocal axes of the conventional cell.", "The remaining notes are on the crystal's structure and ground state.", "The gap in r²SCAN is typically 20 to 30% too narrow, by our tests."], "structure": {"cell": {"a": 14.989, "b": 6.253, "c": 5.93}, "sites": [["Sr", "2a", 0, 0.1087, 0], ["Al", "4b", 0.1196, 0.662, 0.3215], ["Al", "4b", 0.248, 0.1774, 0.3348], ["S", "2a", 0, 0.8427, 0.4415], ["S", "4b", 0.1164, 0.3177, 0.4188], ["S", "4b", 0.1196, 0.7047, 0.9458], ["S", "4b", 0.248, 0.826, 0.4465]], "relaxed_in": "r²SCAN", "starting_structure": "a calculated one from the Alexandria database"}, "values": {"r²SCAN_gap_without_the_coupling_eV": 3.83, "r²SCAN_gap_with_the_coupling_eV": 3.83, "valence_top_at": "zone-boundary point k = (0.5, 0, 0.5)", "conduction_bottom_at": "Γ", "valence_spin_splitting_meV": 0, "valence_spin_splitting_coefficient_α_eV_Å": "under 0.05", "conduction_spin_splitting_meV": 0, "conduction_spin_splitting_coefficient_α_eV_Å": "under 0.05"}, "ground_state": {"method": "r²SCAN", "program": "dft", "energy_above_hull_meV_per_atom": 42, "magnetic_order": "none"}, "notes_on_the_results": {"notes": ["Without the coupling, neither edge is a threefold level that lies clear of the other bands, so no split-off energy is given.", "Spins at the valence edge: the band's two branches lie within 1 meV of each other. Near the zone-boundary point k = (0.5, 0, 0.5) they have no splitting that is linear in k, or one with a coefficient under 0.05 eV Å. The fit gives about 0.012, which is too small to be resolved here.", "Spins at the conduction edge: the band's two branches lie within 1 meV of each other. Near Γ they have no splitting that is linear in k, or one with a coefficient under 0.05 eV Å. The fit gives about 0.005, which is too small to be resolved here."]}, "run_times": {"this_property": ["r²SCAN+SOC single point with band energies (24 atoms, 18 k-points, with a search for the band edges over many further k-points): 2.8 min on 16 vCPUs (AMD EPYC)."]}}